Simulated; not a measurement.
{"material": "amorphous SiO₂/largely crystalline HfO₂ with an oxide layer of 50% Rb and 50% Zr", "family": "dipole layers between amorphous silica and largely crystalline hafnia", "design": {"dopant": "Rb", "codopant": "Zr", "share": 50}, "added_cations_1e14_per_cm2": {"Rb": 3.63, "Zr": 3.63}, "method": "Learned potentials made this structure. NEP89 quenched the two films, and PET-MAD relaxed them, and then, with every mass set to 25 u, melted the middle of the stack at 5000 K, held it at 3200 K for 4.5 ps, cooled it to 1400 K in 9 ps and then to 100 K, and relaxed it. r²SCAN at 500 eV (PAW, Γ point, dipole correction) then relaxed it for up to 12 steps, towards 0.12 eV/Å. Atoms tagged 0 stayed where the potentials put them, and those tagged 2 moved as one body. The undoped stacks' and crystalline oxides' values were calculated beforehand in the DFT code, with the same PAW files. A threshold shift is the vacuum step of a blank, which is the same stack with a layer of HfO₂, less this stack's.", "check_against_measurements": "This method missed its check: for six elements, differences between mean shifts were 0.32 V off, where 0.25 was allowed and predicting no change gives 0.44. That supports a large change's direction, and not its size. The other quantities are unchecked. No measured shift was compared for Rb. No measured shift was compared for Zr.", "limits": "There is no silicon channel, gate metal or fixed charge, and the layer was put at the interface by hand. The potentials have no explicit long-range electrostatics. PET-MAD's energies favour large dipoles more than r²SCAN's do, so it probably exaggerates differences between layers. The slab's free faces can set its gap. The melt's height is fixed by an assumed volume for each oxide, which the added thickness mostly repeats.", "note": "This is one small glass. Its step scatters from glass to glass by 0.6 to 1.2 V, depending on the layer, so only the mean of many is a prediction. A state's shares are as the DFT code divides it among the atoms, and another division would give other shares.", "zero_of_the_shifts": "The blank only adds HfO₂ to HfO₂, which should shift nothing, yet its vacuum step lies 0.26 ± 0.05 V from that of the stack with no layer, for an unknown cause. So the zero of these shifts is unsure by about that much, and those from the blank were mostly more negative than the measured ones.", "threshold_shift_of_all_cells_V": {"mean": -1.13, "standard_error": 0.084, "cells": 127, "mean_from_the_stack_with_no_layer": -0.869}, "r2SCAN": {"vacuum_step_hafnia_less_silica_eV": -0.155, "slab_gap_eV": 3.45, "highest_filled_state_shares": {"Si": 0.05, "O": 0.94, "Hf": 0.0, "Rb": 0.01, "Zr": 0.0}, "lowest_empty_state_shares": {"Si": 0.32, "O": 0.66, "Hf": 0.0, "Rb": 0.02, "Zr": 0.0}, "threshold_shift_V": -1.093, "largest_force_left_eV_per_angstrom": 0.114, "dopants": {"Rb": {"effective_coordination_number": 6.43, "oxygen_bond_angstrom": 2.938, "share_of_its_oxygens_on_Si": 0.63, "share_of_its_oxygens_on_Hf": 0.37}, "Zr": {"effective_coordination_number": 5.67, "oxygen_bond_angstrom": 2.094, "share_of_its_oxygens_on_Si": 0.24, "share_of_its_oxygens_on_Hf": 0.59}}, "Si_O_Si_bridges": 45, "oxygens_on_one_Si": 6, "O_O_bonds": 0}, "structure_from_the_learned_potentials": {"cell_angstrom": [10.5, 10.5, 29.0], "elements": "Si O O O O O O Si O Si O O Si O Si Si O O O O O O O Si O Si Si Si O Si O O Si O Si O O O Si Si O O O O O O Si Si O O O O O O Si Si O O O O O Si Si O O O O Si O Si O Si Hf O O Hf O O Hf Hf Hf O O Hf O O Hf O O O O O O Hf Hf O O Hf O O O O O O O O Hf O O Hf O O Hf Hf O O Hf O O O O O O Hf O Hf O O O Hf O O O Hf Hf Hf Hf O O O O O Hf Hf O O Rb O O Rb O Rb Zr Rb O Zr O Zr Zr O O O", "tags": "111010101010111010011001010101100011111010010110000111001101001101000001211112221112221121212212111211121112221221221211222121111212212121212222111111111111111111", "positions_angstrom": [[5.706, 3.643, 13.3], [2.187, 10.401, 10.915], [1.396, 6.814, 14.583], [4.388, 4.452, 6.032], [2.278, 8.038, 12.176], [7.135, 4.186, 5.965], [2.101, 2.054, 12.43], [8.097, 5.47, 6.341], [6.309, 2.672, 12.1], [2.338, 1.19, 5.777], [6.238, 1.354, 9.778], [5.652, 2.505, 7.41], [5.806, 7.263, 9.582], [7.126, 6.317, 9.862], [10.367, 5.219, 12.209], [0.326, 8.301, 8.402], [8.14, 8.383, 11.784], [5.387, 7.601, 8.01], [7.51, 8.94, 6.943], [6.686, 0.007, 12.078], [3.777, 6.375, 13.28], [2.685, 3.723, 7.744], [7.8, 0.941, 7.534], [9.826, 2.847, 10.112], [9.202, 10.196, 5.388], [5.93, 1.279, 11.366], [0.176, 9.542, 5.719], [2.193, 6.722, 13.196], [9.549, 5.746, 5.64], [2.886, 1.306, 11.265], [9.796, 6.435, 11.276], [5.148, 8.707, 5.748], [6.307, 1.23, 8.181], [0.181, 9.492, 7.333], [1.555, 8.963, 11.06], [5.97, 5.194, 12.753], [9.482, 8.199, 9.332], [4.733, 6.573, 10.678], [7.471, 4.914, 9.076], [5.132, 10.328, 6.004], [4.156, 3.453, 13.622], [1.743, 5.409, 5.804], [5.978, 4.854, 8.246], [9.413, 1.45, 10.628], [0.517, 6.892, 7.611], [3.14, 2.054, 9.8], [5.072, 6.486, 12.322], [0.481, 6.482, 6.037], [0.49, 7.967, 5.252], [2.345, 2.781, 5.319], [3.814, 0.568, 5.459], [6.082, 8.739, 10.208], [1.546, 8.355, 9.511], [6.508, 3.21, 14.655], [2.765, 4.144, 6.174], [6.256, 7.944, 6.679], [8.291, 3.702, 9.754], [5.802, 7.914, 12.69], [8.501, 5.274, 7.916], [4.393, 0.959, 11.711], [6.557, 0.323, 5.342], [7.849, 10.387, 6.272], [6.645, 8.931, 11.718], [0.031, 8.988, 11.581], [1.267, 0.123, 5.147], [0.719, 2.823, 9.1], [5.297, 0.058, 7.63], [2.272, 2.344, 8.49], [1.971, 1.234, 7.36], [5.749, 4.013, 6.856], [7.004, 6.656, 6.061], [9.429, 7.971, 10.948], [10.012, 2.27, 23.418], [7.333, 8.9, 17.982], [7.291, 3.953, 20.153], [0.814, 5.942, 19.55], [9.915, 7.382, 19.916], [3.614, 4.018, 23.844], [2.172, 7.517, 22.323], [4.763, 5.766, 23.411], [3.277, 3.874, 18.337], [6.031, 0.521, 16.954], [4.919, 7.152, 18.958], [10.011, 5.769, 23.426], [6.012, 5.768, 21.826], [6.054, 0.516, 23.792], [0.671, 2.414, 19.746], [2.045, 3.956, 20.155], [8.863, 7.52, 23.853], [9.714, 5.141, 13.676], [8.866, 0.526, 23.852], [3.933, 8.673, 16.614], [8.864, 4.017, 23.848], [4.761, 9.264, 23.416], [0.748, 9.236, 19.554], [0.762, 9.262, 21.841], [1.122, 1.193, 15.094], [5.604, 2.502, 16.316], [2.121, 9.838, 18.088], [0.806, 4.02, 23.791], [7.163, 7.462, 20.3], [3.834, 1.544, 15.761], [1.604, 2.632, 17.92], [3.29, 9.266, 22.029], [10.151, 5.571, 17.851], [1.434, 0.584, 20.227], [3.049, 7.826, 18.2], [8.542, 2.27, 22.029], [0.806, 0.519, 23.791], [7.428, 7.519, 22.319], [9.241, 7.137, 16.035], [3.614, 7.517, 23.843], [10.013, 9.268, 23.428], [6.14, 5.783, 19.697], [8.541, 9.271, 22.042], [3.286, 5.767, 22.027], [8.022, 0.455, 17.781], [0.769, 2.268, 21.835], [4.794, 4.189, 19.682], [4.356, 9.632, 19.094], [0.76, 5.772, 21.839], [3.293, 2.266, 22.034], [6.055, 4.024, 23.791], [5.916, 2.409, 19.68], [3.615, 0.515, 23.847], [6.123, 9.051, 19.607], [4.589, 4.108, 16.841], [6.952, 0.526, 19.906], [7.031, 2.648, 17.924], [7.429, 0.52, 22.324], [9.592, 9.67, 18.49], [8.54, 5.77, 22.038], [6.054, 7.514, 23.787], [9.096, 7.572, 18.034], [7.426, 4.02, 22.319], [3.886, 0.047, 17.326], [4.761, 2.267, 23.423], [2.114, 7.629, 20.188], [6.015, 2.274, 21.841], [7.569, 5.86, 18.23], [0.805, 7.519, 23.801], [6.015, 9.263, 21.834], [2.176, 4.017, 22.318], [2.178, 0.516, 22.32], [10.026, 4.171, 19.887], [2.547, 5.755, 18.222], [6.003, 6.906, 15.84], [9.011, 0.863, 16.154], [9.564, 1.983, 18.49], [2.235, 5.52, 9.714], [9.33, 3.798, 16.328], [8.952, 1.98, 13.254], [10.409, 5.559, 15.573], [10.436, 9.263, 14.692], [4.341, 1.931, 18.507], [2.507, 2.513, 14.399], [0.902, 7.703, 18.0], [8.698, 4.108, 18.376], [0.095, 2.198, 16.466], [10.301, 3.883, 11.331], [1.308, 3.806, 15.368], [1.48, 5.53, 12.339]]}, "structure_after_r2SCAN": {"cell_angstrom": [10.5, 10.5, 29.0], "elements": "Si O O O O O O Si O Si O O Si O Si Si O O O O O O O Si O Si Si Si O Si O O Si O Si O O O Si Si O O O O O O Si Si O O O O O O Si Si O O O O O Si Si O O O O Si O Si O Si Hf O O Hf O O Hf Hf Hf O O Hf O O Hf O O O O O O Hf Hf O O Hf O O O O O O O O Hf O O Hf O O Hf Hf O O Hf O O O O O O Hf O Hf O O O Hf O O O Hf Hf Hf Hf O O O O O Hf Hf O O Rb O O Rb O Rb Zr Rb O Zr O Zr Zr O O O", "tags": "111010101010111010011001010101100011111010010110000111001101001101000001211112221112221121212212111211121112221221221211222121111212212121212222111111111111111111", "positions_angstrom": [[6.084, 3.818, 13.051], [2.41, 10.409, 10.965], [1.665, 6.976, 14.375], [4.388, 4.452, 6.032], [2.489, 7.942, 11.911], [7.135, 4.186, 5.965], [2.297, 2.219, 12.284], [8.097, 5.47, 6.341], [6.644, 2.736, 11.945], [2.338, 1.19, 5.777], [6.317, 1.36, 9.75], [5.652, 2.505, 7.41], [5.915, 7.325, 9.546], [7.192, 6.333, 9.825], [10.53, 5.256, 12.122], [0.326, 8.301, 8.402], [8.301, 8.361, 11.811], [5.387, 7.601, 8.01], [7.51, 8.94, 6.943], [6.882, 0.051, 12.024], [3.987, 6.366, 13.169], [2.685, 3.723, 7.744], [7.8, 0.941, 7.534], [9.854, 2.86, 10.096], [9.202, 10.196, 5.388], [6.13, 1.337, 11.342], [0.176, 9.542, 5.719], [2.413, 6.708, 13.001], [9.549, 5.746, 5.64], [3.081, 1.355, 11.21], [10.065, 6.481, 11.136], [5.148, 8.707, 5.748], [6.307, 1.23, 8.181], [0.181, 9.492, 7.333], [1.713, 8.994, 10.969], [6.3, 5.361, 12.488], [9.516, 8.259, 9.352], [4.821, 6.689, 10.609], [7.484, 4.908, 9.077], [5.132, 10.328, 6.004], [4.523, 3.636, 13.267], [1.743, 5.409, 5.804], [5.978, 4.854, 8.246], [9.453, 1.43, 10.524], [0.517, 6.892, 7.611], [3.251, 2.015, 9.703], [5.258, 6.574, 12.213], [0.481, 6.482, 6.037], [0.49, 7.967, 5.252], [2.345, 2.781, 5.319], [3.814, 0.568, 5.459], [6.313, 8.788, 10.129], [1.614, 8.448, 9.409], [6.924, 3.497, 14.392], [2.765, 4.144, 6.174], [6.256, 7.944, 6.679], [8.328, 3.704, 9.732], [5.914, 8.027, 12.605], [8.501, 5.274, 7.916], [4.589, 1.075, 11.707], [6.557, 0.323, 5.342], [7.849, 10.387, 6.272], [6.838, 8.983, 11.656], [0.212, 9.041, 11.558], [1.267, 0.123, 5.147], [0.764, 2.843, 9.11], [5.297, 0.058, 7.63], [2.272, 2.344, 8.49], [1.971, 1.234, 7.36], [5.749, 4.013, 6.856], [7.004, 6.656, 6.061], [9.6, 8.013, 10.963], [10.536, 2.703, 23.075], [7.781, 9.309, 17.672], [7.776, 4.375, 19.836], [1.315, 6.345, 19.232], [10.44, 7.8, 19.627], [4.138, 4.451, 23.502], [2.696, 7.95, 21.98], [5.287, 6.2, 23.068], [3.761, 4.29, 18.009], [6.501, 0.895, 16.644], [5.421, 7.586, 18.632], [10.534, 6.202, 23.084], [6.536, 6.201, 21.483], [6.578, 0.95, 23.45], [1.178, 2.826, 19.43], [2.556, 4.381, 19.824], [9.387, 7.953, 23.511], [9.862, 5.371, 13.561], [9.39, 0.959, 23.51], [4.379, 9.07, 16.258], [9.388, 4.45, 23.506], [5.285, 9.697, 23.074], [1.239, 9.645, 19.232], [1.286, 9.695, 21.499], [1.632, 1.517, 14.973], [6.048, 2.882, 16.079], [2.58, 10.236, 17.733], [1.329, 4.453, 23.448], [7.699, 7.888, 19.935], [4.304, 1.933, 15.473], [2.09, 3.052, 17.609], [3.814, 9.699, 21.686], [10.599, 5.96, 17.581], [1.948, 0.998, 19.884], [3.533, 8.226, 17.876], [9.066, 2.703, 21.686], [1.33, 0.952, 23.448], [7.952, 7.952, 21.977], [9.603, 7.542, 15.822], [4.138, 7.95, 23.501], [10.537, 9.701, 23.086], [6.612, 6.211, 19.378], [9.065, 9.704, 21.699], [3.81, 6.2, 21.685], [8.484, 0.841, 17.501], [1.293, 2.701, 21.493], [5.292, 4.611, 19.335], [4.819, 10.041, 18.761], [1.284, 6.205, 21.497], [3.817, 2.699, 21.692], [6.579, 4.457, 23.449], [6.396, 2.83, 19.37], [4.139, 0.948, 23.505], [6.582, 9.465, 19.294], [5.035, 4.53, 16.489], [7.435, 0.941, 19.579], [7.512, 3.03, 17.641], [7.952, 0.953, 21.982], [10.058, 10.053, 18.19], [9.064, 6.203, 21.696], [6.578, 7.947, 23.444], [9.485, 7.966, 17.814], [7.949, 4.453, 21.977], [4.36, 0.44, 16.987], [5.285, 2.7, 23.081], [2.626, 8.061, 19.848], [6.539, 2.707, 21.498], [8.023, 6.243, 17.919], [1.328, 7.952, 23.458], [6.539, 9.696, 21.492], [2.7, 4.45, 21.976], [2.702, 0.949, 21.978], [10.53, 4.568, 19.611], [3.042, 6.167, 17.904], [6.54, 7.334, 15.55], [9.488, 1.233, 15.892], [10.047, 2.369, 18.226], [2.398, 5.642, 9.606], [9.685, 4.15, 16.122], [9.25, 1.662, 13.14], [10.662, 5.889, 15.381], [11.528, 9.49, 15.176], [4.847, 2.36, 18.156], [2.876, 2.846, 14.161], [1.382, 8.092, 17.678], [9.163, 4.491, 18.141], [0.53, 2.591, 16.218], [10.319, 3.885, 11.324], [1.63, 4.129, 15.078], [1.674, 5.458, 12.242]]}, "run_times": ["melt and quench of 2 cells with the learned potential PET-MAD, 64 runs (162 atoms): 2,123 to 4,220 s each on 4 vCPUs (AMD EPYC, Intel Xeon).", "r²SCAN relaxation, 127 runs (162 atoms): 100 to 1,238 s each on 16 vCPUs (AMD EPYC, Intel Xeon).", "HSE06 single point, 4 runs (162 atoms): 411 to 592 s each on 16 vCPUs (AMD EPYC)."]}